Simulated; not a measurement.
{"formula": "YMnGe", "space_group": "Pnma", "property": "electric field gradients and quadrupole couplings", "method": {"name": "r²SCAN", "program": "dft", "known_error": "In our tests on 74 crystals, none a known magnet or with a U, 83 quadrupole couplings lay typically 10% from the measured ones, but small ones can be far off, and in four salts with nearly degenerate d orbitals Fe's Mössbauer splittings were mostly 1.6 to 3 times too large."}, "notes": ["The gradients are for atoms at rest. Vzz is the tensor's principal value of largest size. A coupling is the size of eQVzz/h, for the isotope's tabulated quadrupole moment Q (Stone, IAEA, INDC(NDS)-0833, 2021).", "The remaining notes are on the crystal's structure and ground state.", "A real form can lie above another if it is made at high pressure or temperature. DFT can also misrank two forms, as r²SCAN puts rutile above anatase, and hcp Co above bcc.", "A non-collinear magnetic order, of which none was calculated, may be lower.", "r²SCAN can give a metal moments that are too large, or that the real one lacks, and can choose the wrong order.", "r²SCAN's large moments on Mn made several metals' volumes over 5% too large in our tests."], "caution": "Some of these results are doubtful; see the notes after them.", "structure": {"cell": {"a": 7.102, "b": 4.136, "c": 8.177}, "sites": [["Y", "4c", 0.0235, 0.25, 0.1753], ["Mn", "4c", 0.1389, 0.25, 0.5582], ["Ge", "4c", 0.2742, 0.25, 0.8797]], "relaxed_in": "r²SCAN", "starting_structure": "a measured one from the Crystallography Open Database"}, "values": {"sites": {"Y": {"Vzz_1e21_V_per_m2": -1.79, "asymmetry": 0.39}, "Mn": {"Vzz_1e21_V_per_m2": -1.76, "asymmetry": 0.84, "isotope": "55Mn", "quadrupole_coupling_size_MHz": 14.0, "highest_NQR_line_MHz": 3.81}, "Ge": {"Vzz_1e21_V_per_m2": 5.6, "asymmetry": 0.26, "isotope": "73Ge", "quadrupole_coupling_size_MHz": 26.6, "highest_NQR_line_MHz": 4.4}}}, "ground_state": {"method": "r²SCAN", "program": "dft", "energy_above_hull_meV_per_atom": 12, "magnetic_order": "antiferromagnetic"}, "notes_on_the_results": {"notes": ["By Löwdin's projections, Mn's d orbitals hold 5.52 electrons, and dxy + dx²−y² − (dxz + dyz)/2 − dz² is −0.04, with z along the axis of Vzz. These counts move charge from anions to cations, so they compare only between sites with like neighbours, and to about 0.03 electron. A positive imbalance makes Vzz more positive, but uneven p orbitals, which aren't counted, often outweigh it.", "At Y and Ge, a coarser mesh of k-points may change the gradient by up to a quarter, or by 0.04 × 10²¹ V/m² where it is small.", "The gradients are those of the magnetic state, whose order, uneven filling of the orbitals or slight distortion can give a site a gradient or an asymmetry that the structure's symmetry forbids. Where it makes a site's atoms differ, the largest is given. Vzz runs from −1.76 to +1.31 at Mn and from −1.79 to +1.57 at Y. An NQR line leaves out the hyperfine field of that order, which would split it.", "Where the asymmetry is near 1, Vzz's sign and axis say little.", "The remaining notes are on the crystal's structure and ground state.", "The crystal lies 12 meV per atom above another structure of this formula, one built by analogy with a form of YMnSi, in space group P4/nmm.", "In its magnetic order, a distortion strains the crystal by up to 0.3% and shifts atoms by up to 0.01 Å, which is averaged out in the structure that is given."]}, "run_times": {"this_property": ["r²SCAN single point with electric field gradients, 2 runs (24 atoms, spin-polarised): 62 s (180 k-points) and 1.8 min (400 k-points) on 16 vCPUs (AMD EPYC).", "r²SCAN single point (24 atoms, 180 k-points, spin-polarised): 77 s on 16 vCPUs (AMD EPYC).", "Together these used 66 vCPU-minutes."]}}